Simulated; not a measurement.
{"formula": "GaNb4S8", "space_group": "F-43m", "property": "relaxed structure and ground state", "method": {"name": "optB88-vdW", "program": "VASP 6.6.1", "in_general": "The crystal is relaxed with density functional theory in VASP, a plane-wave PAW code, using optB88-vdW, a nonlocal van der Waals functional, with spin. DFT starts from a learned potential's guess (PET-MAD or PET-OMat) where that lies near the starting structure, and from the starting structure too where the guess goes far. A few collinear magnetic orders are tried wherever a moment survives, and the relaxation keeps the starting symmetry unless such an order lowers it. All this is at 0 K, for perfectly ordered crystals, without zero-point energy, spin–orbit coupling or a Hubbard U. VASP gives the energies, forces and stresses, and our own optimiser moves the atoms and the cell, with the stress corrected for the finite cutoff."}, "structure": {"cell": {"a": 10.052}, "sites": [["Ga", "4a", 0, 0, 0], ["Nb", "16e", 0.3947, 0.3947, 0.3947], ["S", "16e", 0.1334, 0.1334, 0.1334], ["S", "16e", 0.6327, 0.6327, 0.6327]], "relaxed_in": "optB88-vdW", "starting_structure": "a measured one from the Crystallography Open Database", "before_relaxation": {"space_group": "F-43m", "cell": {"a": 9.985}, "sites": [["Ga", "4a", 0, 0, 0], ["Nb", "16e", 0.3946, 0.3946, 0.3946], ["S", "16e", 0.1329, 0.1329, 0.1329], ["S", "16e", 0.6328, 0.6328, 0.6328]]}}, "values": {"volume_Å3_per_atom": 19.53, "density_g_per_cm3": 4.56, "formation_energy_eV_per_atom": -1.129, "band_gap_eV": 0.0, "magnetic_order": "none"}, "measured": ["Measured at 293 K: a = 9.985 Å (Pocha et al., Journal of the American Chemical Society, 2005; COD 4100183). The relaxed volume is 2.0% larger. In the measured cell, the relaxed fractional coordinates put every atom within 0.01 Å of its measured place."], "notes_on_the_results": {"notes": ["Relaxed GaNb₄S₈: space group F-43m, 13 atoms in the primitive cell, 19.53 Å³ per atom, 4.56 g/cm³", "Neighbours: Ga has 4 S at 2.32 Å [GaS₄ tetrahedron]. Nb has 6 S (3 at 2.42 and 3 at 2.66 Å) and 3 Nb at 3.00 Å [NbS₆ octahedron, angles 77 to 102°]. S1 has 1 Ga at 2.32 Å and 3 Nb at 2.66 Å. S2 has 3 Nb at 2.42 Å.", "Formation energy: −1.129 eV per atom, from α-Ga (space group Cmce), bcc Nb (space group Im-3m) and orthorhombic S₈ (space group Fddd).", "Magnetism: no moments. No lower state came from starting with parallel spins.", "Band gap (optB88-vdW): none, so it is a metal. The density of states at the Fermi level, averaged over about 0.1 eV, is 0.53 per eV per atom."]}, "run_times": {"this_calculation": ["VASP, optB88-vdW single point, 4 runs (13 atoms): from 59 s (3×3×3 k-mesh, spin-polarised, light settings) to 96 s (6×6×6 k-mesh) on 16 vCPUs (Intel Xeon), summing to 5.3 min.", "The learned potential PET-OMat, finite-difference Hessian to precondition DFT's relaxation (13 atoms): 10 s on 4 vCPUs (Intel Xeon).", "VASP, optB88-vdW relaxation (13 atoms, 5×5×5 k-mesh, 3 steps): 1.8 min on 16 vCPUs (AMD EPYC).", "VASP, optB88-vdW single point with band energies (13 atoms, 6×6×6 k-mesh, bands at 32 k-points): 2.8 min on 16 vCPUs (AMD EPYC).", "Together these used 2.6 vCPU-hours."]}}